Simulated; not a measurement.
{"material": "amorphous Ge₈₅Si₁₀La₅ oxide", "nominal_atomic_percent": {"Ge": 28.57, "La": 1.68, "O": 66.39, "Si": 3.36}, "how_its_cells_were_made": "The learned potential PET-MAD-S 1.6 cooled 6 melts of about 100 atoms (starting temperature 3200 to 3800 K) at 70 to 83 K/ps, with its pressure corrected to DFT's, to 45% of their starting temperature, and then to 300 K in a few ps. VASP, in r²SCAN+rVV10 without spin, then relaxed each glass's atoms and volume at 0 K. Springs kept the hot anions from pairing. So fast a quench leaves more disorder than a real glass has, and the composition may really crystallise or unmix.", "cells": 6, "density": {"method": "The volume that VASP's r²SCAN+rVV10 gave after the learned potential's quench.", "known_error": "It was 4% from the measured density (root mean square) in 45 oxide glasses and dense films.", "g_per_cm3": 3.84}, "thermal_conductivity": {"method": "Calculated by the harmonic theory of Allen and Feldman, in r²SCAN+rVV10 without spin, by our plane-wave PAW DFT code. That relaxed each cell's atoms again at its volume, to 0.003 eV/Å, and found its force constants by perturbation theory, at 500 eV and Γ. They were interpolated to 4×4×4 wavevectors, with the long-ranged forces of the Born charges. A mode's diffusivity sums its couplings to the others by the heat flux, and we gave that sum's delta function a Gaussian's standard deviation of 1.1 to 1.2 meV, which is four spacings of the lower half of the modes. The modes have Bose–Einstein statistics, and the structure is frozen at every temperature. Anharmonicity, the long free paths of sound waves, any electrons' heat and a film's interfaces are left out.", "known_error": "It usually reads low, and it failed its check on films. For about 55 bulk oxide glasses at room temperature, it gave a median 0.8 of the measured value, and 0.65 to 1.1 for eight in ten. About a quarter of those were measured as diffusivities, which we multiplied by our own heat capacities. For 19 oxide and nitride films the median was 0.8 too, but that range was 0.5 to 1.6, and it predicted the changes between one laboratory's films no better than assuming none. In–Zn and In–Ga–Zn oxides read 0.45 to 0.75, and no oxide of Hf or Zr could be checked. Other temperatures are nearly unchecked, and the cold values can be much lower still, as Si₃N₄'s was at 100 K.", "numerical_tests": "In tests on three to fourteen oxide cells each, other k-points, a higher cutoff or HSE06 moved the value at 300 K by under 2%. Twice the atoms moved Al₂O₃'s by 2%, and SiO₂'s by −1 ± 8%. VASP's force constants, with our own sum, agreed within 3% in two cells.", "at_300_k_w_per_m_k": 0.604, "its_standard_error_over_the_cells": 0.02, "by_cell_at_300_k_w_per_m_k": {"1": 0.61, "2": 0.597, "3": 0.536, "4": 0.619, "5": 0.693, "6": 0.567}, "thermal_diffusivity_at_300_k_mm2_per_s": 0.315, "by_temperature_w_per_m_k": {"100 K": 0.38, "150 K": 0.478, "200 K": 0.536, "250 K": 0.576, "300 K": 0.604, "400 K": 0.641, "500 K": 0.663, "600 K": 0.678}}, "minimum_thermal_conductivity": {"method": "Cahill and Pohl's formula, for comparison, with the speeds of sound from Voigt's averages of VASP's r²SCAN+rVV10 elastic constants. For those a learned potential proposed how the ions follow a strain.", "known_error": "For about 75 oxides and nitrides, the value at 300 K was a median 1.0 times the measured one, and 0.7 to 1.6 for eight in ten. Such cells' Young's moduli average about a fifth under the measured ones, so the speeds are probably a tenth low.", "longitudinal_and_transverse_speeds_km_per_s": [4.17, 2.42], "at_300_k_w_per_m_k": 0.77, "at_high_temperature_w_per_m_k": 0.82}, "thermodynamics": {"method": "Our harmonic sums over the same r²SCAN+rVV10 modes of our DFT code, at constant volume.", "known_error": "They weren't checked against measurements. They leave out anharmonicity, expansion, the glass transition and the configurational entropy.", "heat_capacity_j_per_g_k": {"100 K": 0.218, "150 K": 0.315, "200 K": 0.391, "250 K": 0.452, "300 K": 0.5, "400 K": 0.569, "500 K": 0.612, "600 K": 0.64}, "vibrational_entropy_at_300_k_j_per_k_and_mole_of_atoms": 19.0, "zero_point_energy_mev_per_atom": 80.5}, "vibrations": {"method": "Our sums over the same harmonic r²SCAN+rVV10 modes and Allen–Feldman diffusivities of our DFT code, with the cells pooled. A participation ratio is 1 where all atoms share a mode's energy equally.", "known_error": "They weren't checked against measurements. In four cells of various glasses, VASP's wavenumbers agreed within about 5 cm⁻¹ (root mean square). So small a cell describes the lowest band poorly, and overstates a localised mode's participation ratio.", "columns": ["per cent of the modes", "their mean diffusivity in mm²/s", "per cent of the conductivity at 300 K", "their mean participation ratio at Γ", "per cent of the infrared intensity at Γ, by the Born charges of every cell"], "by_wavenumber_per_cm": {"0 to 100": [10.2, 0.635, 29.3, 0.39, 0.3], "100 to 200": [16.9, 0.439, 32.6, 0.45, 2.5], "200 to 300": [17.2, 0.32, 22.4, 0.44, 9.1], "300 to 400": [11.1, 0.182, 7.5, 0.35, 6.6], "400 to 500": [6.5, 0.079, 1.6, 0.17, 4.7], "500 to 600": [10.1, 0.099, 2.6, 0.2, 9.0], "600 to 700": [5.6, 0.059, 0.8, 0.11, 6.1], "700 to 800": [3.7, 0.058, 0.4, 0.07, 12.2], "800 to 900": [8.9, 0.142, 1.7, 0.14, 31.0], "900 to 1000": [6.8, 0.141, 1.0, 0.12, 10.9], "1000 to 1100": [2.5, 0.099, 0.2, 0.06, 6.5], "1100 to 1200": [0.4, 0.078, 0.0, 0.03, 1.3]}}, "dielectric_response": {"method": "Perturbation theory in r²SCAN+rVV10 by our DFT code, on a shifted 2×2×2 mesh, with the ions' part from the harmonic modes at Γ. One soft mode can dominate that part in a cell, so these are medians over every cell.", "known_error": "These weren't themselves checked against measurements. In 356 oxide cells both constants were a median 2% above those of a method in VASP, whose static constant erred by about 25% against measured oxides. That one was 1.6 to 1.8 times too high for five of nine films with much La or Zr, and only 0.4 to 0.6 of the four highest measured constants, those of Nb₂O₅, SrTa₂O₆, LaLuO₃ and a bismuth borate.", "electronic_dielectric_constant": 2.78, "static_dielectric_constant": 6.48, "mean_born_charges_e": {"Ge": 3.34, "La": 3.93, "O": -1.71, "Si": 3.32}}, "run_times": ["r²SCAN+rVV10 relaxation, perturbation theory with a field and Allen–Feldman sums in our DFT code, 6 runs (98 to 101 atoms): 672 to 767 s each on 16 vCPUs (AMD EPYC)."]}